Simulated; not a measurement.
{"formula": "EuMn2Sb2", "space_group": "P-3m1", "property": "magnetic ground state among collinear orders", "method": {"name": "r²SCAN+rVV10", "program": "dft", "known_error": "On metals of V to Ni other than oxides and halides in our tests, it told rightly whether a magnet has a net moment or is an antiferromagnet in 82 of 96, made strong magnets' net moments 14% too large on average, and gave moments to 13 of 22 that have no magnetic order. Its competing phases and elements may have used any of our builds. Put on one zero, their energies agreed within 0.13 meV per atom in nine of ten, but about one magnetic run in fifty ended in another state."}, "notes": ["The moments are spins alone, and a site's is that within a sphere whose radius is about 0.4 of its atom's shortest bond.", "The values with spin–orbit coupling rest on a further run, with no atom moved and the spins started along c. All the others leave it out.", "The polarisation is averaged over about 0.1 eV.", "r²SCAN can make the volume of a compound of divalent Eu 5% too small.", "In our tests, without rVV10, r²SCAN made most magnetic metals' net moments too large, a few by over half. A weak moment can be several times too large, and even a large one may not be real.", "r²SCAN's large moments on Mn made several metals' volumes over 5% too large in our tests."], "caution": "Some of these results are doubtful; see the notes after them.", "structure": {"cell": {"a": 4.53, "c": 7.508}, "sites": [["Eu", "1a", 0, 0, 0], ["Mn", "2d", "1/3", "2/3", 0.3801], ["Sb", "2d", "1/3", "2/3", 0.741]], "relaxed_in": "r²SCAN+rVV10", "starting_structure": "a measured one from the Crystallography Open Database"}, "values": {"magnetic_order": "ferrimagnetic", "kind_of_order_is_decided_in_this_method": false, "net_moment_μB_per_formula_unit": 7.0, "magnetisation_T": 0.61, "site_moments_μB": {"Eu": 6.86, "Mn": [4.21, -4.21], "Sb": -0.02}, "spin_polarisation_at_fermi_level_percent": 86, "whole_band_gap_of_the_insulating_spin_eV": 0.35, "with_spin_orbit": {"sizes_of_spin_moments_μB": {"Eu": 6.82, "Mn": 4.21}, "net_spin_moment_μB_per_formula_unit": 6.97}, "without_it_on_the_same_k_points": {"sizes_of_spin_moments_μB": {"Eu": 6.86, "Mn": 4.21}, "net_spin_moment_μB_per_formula_unit": 7.0}, "list_of_orders": [{"order": "the ground state's order (spins opposed in all of the Mn–Mn pairs at 3.26 Å, all at 6.24 Å and half of the Eu–Mn pairs at 3.87 Å)", "energy_meV_per_magnetic_atom": -133}, {"order": "spins opposed in all of the Mn–Mn pairs at 3.26 Å, none at 6.24 Å and all of the Eu–Mn pairs at 3.87 Å", "energy_meV_per_magnetic_atom": -131}, {"order": "spins opposed in all of the Mn–Mn pairs at 3.26 Å, none at 6.24 Å and none of the Eu–Mn pairs at 3.87 Å", "energy_meV_per_magnetic_atom": -117}, {"order": "parallel spins", "energy_meV_per_magnetic_atom": 0}, {"order": "Eu opposed to Mn (spins opposed in none of the Mn–Mn pairs at 3.26 Å, none at 6.24 Å and all of the Eu–Mn pairs at 3.87 Å)", "energy_meV_per_magnetic_atom": 8.4}]}, "measured": ["Measured: ordered moment 7 μB (for Eu, saturation magnetization)."], "ground_state": {"method": "r²SCAN+rVV10", "program": "dft", "energy_above_hull_meV_per_atom": 0}, "notes_on_the_results": {"notes": ["By their coarse meshes of k-points, the list's energies can be several meV off.", "The magnetic order is undecided, since the lowest states are too close to rank with confidence. One of them has opposed spins and no net moment, and the values are for another. Mn spins are opposed in all of the Mn–Mn pairs at 3.18 Å and in none at 4.53 Å.", "This is the lowest state found from 11 collinear starts. The list's distances and energies, per Eu or Mn atom, are from rougher runs with fewer k-points, on the structure relaxed from parallel spins. With the two compared states relaxed and with the full k-points, this state lies 144 meV per Eu or Mn atom below parallel spins. The list leaves out further states, from −116 up.", "In its magnetic order, a distortion shifts atoms by up to 0.02 Å, which is averaged out in the structure that is given.", "It is a half-metal, with its gap in the minority spin. The polarisation's average reaches an edge of that gap, so the polarisation isn't a half-metal's 100% in the other spin, and the crystal may only be near one. r²SCAN puts europium's filled 4f states too high, which often closes a gap, and then makes its magnetic order and spin polarisation unreliable. In that functional the crystal's electrons nearly fill whole bands, so the real one may well be a semiconductor.", "Spin–orbit coupling takes the ground state's density of states at the Fermi level from 0.12 to 0.34 per eV per atom."]}}